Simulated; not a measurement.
{"formula": "Y2Cu6Ga", "space_group": "P-3m1", "property": "relaxed structure and formation energy", "method": {"name": "r²SCAN", "program": "dft", "known_error": "On alloys and other crystals with few anions or none in our tests, it missed measured formation enthalpies by 0.05 eV per atom and volumes by 1.5% on average. Its competing phases and elements may have used any of our builds. Put on one zero, their energies agreed within 0.13 meV per atom in nine of ten, but about one magnetic run in fifty ended in another state."}, "notes": ["A learned potential took the relaxation's first steps, and DFT finished it. No distortion of lower symmetry was looked for, except any that an order of spins or orbitals brings, so the crystal may be unstable against one.", "The hull is built from a list of measured and predicted phases of these elements, in the same method. Most of those were relaxed by a learned potential and then loosely by DFT, which in a few left the potential's cell as it was.", "In our tests the cohesive energies of 22 transition metals missed by 0.4 eV per atom on average, and a compound carries its elements' errors in proportion.", "The states at the Fermi level are averaged over about 0.1 eV.", "The formation energy is relative to hcp Y (ferromagnetic in r²SCAN, unlike the real metal; the moments lower that metal by about 40 meV per Y atom), fcc Cu and α-Ga.", "Our list of phases has no other structure of this formula, so none was compared."], "structure": {"cell": {"a": 5.387, "c": 5.653}, "sites": [["Y", "2d", "1/3", "2/3", 0.1572], ["Cu", "6i", 0.1788, 0.8212, 0.6586], ["Ga", "1a", 0, 0, 0]], "relaxed_in": "r²SCAN", "before_relaxation": {"source": "a calculated one from the Alexandria database", "space_group": "P-3m1", "cell": {"a": 5.501, "c": 5.594}, "sites": [["Y", "2d", "1/3", "2/3", 0.156], ["Cu", "6i", 0.1806, 0.8194, 0.6603], ["Ga", "1a", 0, 0, 0]]}}, "values": {"formation_energy_eV_per_atom": -0.252, "energy_above_hull_meV_per_atom": 70, "cohesive_energy_eV_per_atom": 4.08, "band_gap_eV": 0.0, "states_at_fermi_level_per_eV_per_atom": 0.42, "unenhanced_sommerfeld_coefficient_mJ_per_K2_per_mol_of_atoms": 0.99, "density_g_per_cm3": 7.35, "volume_Å3_per_atom": 15.78, "magnetic_order": "none", "dimensions_of_bonding": 3, "is_polar": false, "nearest_neighbours_Å": {"Cu–Cu": 2.45, "Cu–Ga": 2.55, "Y–Cu": 2.89}, "neighbours": {"Y": "12 Cu (6 at 2.89, 3 at 3.17 and 3 at 3.18 Å), 3 Ga at 3.23 Å and 3 Y at 3.58 Å", "Cu": "6 Cu (2 at 2.45, 2 at 2.50 and 2 at 2.89 Å), 1 Ga at 2.55 Å and 4 Y (2 at 2.89, 1 at 3.17 and 1 at 3.18 Å)", "Ga": "6 Cu at 2.55 Å and 6 Y at 3.23 Å [icosahedron]"}, "lowest_mixture_of_other_formulas": [{"formula": "YCu5", "space_group": "P6/mmm", "share_of_atoms": 0.667, "formation_energy_eV_per_atom": -0.194, "structure_is_from": "the Materials Project"}, {"formula": "YCuGa", "space_group": "Pnma", "share_of_atoms": 0.333, "formation_energy_eV_per_atom": -0.58, "structure_is_from": "Alexandria"}], "energy_above_that_mixture_meV_per_atom": 70}, "notes_on_the_results": {"notes": ["No lower state came from starting with parallel or opposed spins."]}, "run_times": {"relaxation_and_ground_state": ["The learned potential PET-MAD, first guess at the structure, which DFT may not use (9 atoms): 24 s on 4 vCPUs (Intel Xeon).", "r²SCAN single point, 8 runs (9 atoms): from 8 s (336 k-points, light settings) to 35 s (336 k-points, spin-polarised, light settings) on 4 vCPUs, summing to 2.3 min.", "r²SCAN single point, 4 runs (18 atoms, spin-polarised, light settings): from 11 s to 23 s (both of those: 192 k-points) on 16 vCPUs, summing to 70 s.", "r²SCAN relaxation (9 atoms, 336 k-points, 5 steps): 7 s on 16 vCPUs (Intel Xeon).", "r²SCAN single point with band energies (9 atoms, 448 k-points, bands at 162 k-points): 7 s on 16 vCPUs (AMD EPYC).", "Together these used 33 vCPU-minutes."]}}